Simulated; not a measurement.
{"formula": "NaF", "space_group": "Fm-3m", "property": "the optical frequencies, with the atoms that move in each", "method": {"name": "lattice dynamics at Γ, starting from the crystal as relaxed in rev-vdW-DF2", "program": "VASP 6.6.1", "run_in": "rev-vdW-DF2", "as_run": ["VASP calculated the vibrations at Γ from displacements in rev-vdW-DF2, for the relaxed crystal."], "in_general": "The harmonic frequencies at the zone centre of the primitive cell are calculated in the ground state's own method and magnetic order, for a metal or an insulator. They leave out the longitudinal shift, anharmonicity and the rest of the zone, so they can't show that a crystal is stable. Against 15 or more crystals' measurements, r²SCAN's and HSE06's highest frequency was typically 2 or 3% off, more if soft. Our DFT code gives the force constants, or VASP the forces on displaced atoms, from which our own scripts take them. The scripts impose the crystal's symmetry and the acoustic sum rule, and find the modes."}, "notes": ["VASP calculated the vibrations at Γ from displacements in rev-vdW-DF2, for the relaxed crystal."], "values": {"lowest_optical_vibration_at_Γ_in_cm⁻¹": 246, "highest_vibration_at_Γ_without_the_longitudinal_shift_in_cm⁻¹": 246}, "structure": {"cell": {"a": 4.65}, "sites": [["Na", "4a", 0, 0, 0], ["F", "4b", 0.5, 0.5, 0.5]], "relaxed_in": "rev-vdW-DF2", "starting_structure": "a measured one from the Crystallography Open Database"}, "notes_on_the_results": {"notes": ["Optical vibrations at Γ in cm⁻¹: 246 (×3). Its kinetic energy is 55% F and 45% Na. In a polar crystal these are the transverse frequencies.", "Each element's frequency in cm⁻¹, if one of its atoms moved in every primitive cell, all in step, with the other atoms held, as a root mean square over sites and directions: Na 165 and F 182. That leaves out the forces between an atom and its own copies, the nearest 3.3 Å away, so an atom that moved alone could be far faster. The root mean square of all the frequencies at Γ, with the three acoustic ones as zero, is 174 cm⁻¹."]}, "run_times": {"this_calculation": ["VASP, rev-vdW-DF2 forces in one displaced cell for Γ phonons, 2 runs (2 atoms, 7×7×7 k-mesh): 12 to 19 s each on 16 vCPUs (AMD EPYC)."]}}